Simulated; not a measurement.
{"formula": "KCl", "space_group": "Fm-3m", "property": "the optical frequencies, with the atoms that move in each", "method": {"name": "lattice dynamics at Γ, starting from the crystal as relaxed in LAK", "program": "VASP 6.6.1", "run_in": "LAK", "as_run": ["VASP calculated the vibrations at Γ from displacements in LAK, for the relaxed crystal."], "in_general": "The harmonic frequencies at the zone centre of the primitive cell are calculated in the ground state's own method and magnetic order, for a metal or an insulator. They leave out the longitudinal shift, anharmonicity and the rest of the zone, so they can't show that a crystal is stable. Against 15 or more crystals' measurements, r²SCAN's and HSE06's highest frequency was typically 2 or 3% off, more if soft. Our DFT code gives the force constants, or VASP the forces on displaced atoms, from which our own scripts take them. The scripts impose the crystal's symmetry and the acoustic sum rule, and find the modes."}, "notes": ["VASP calculated the vibrations at Γ from displacements in LAK, for the relaxed crystal."], "structure": {"cell": {"a": 6.223}, "sites": [["K", "4a", 0, 0, 0], ["Cl", "4b", 0.5, 0.5, 0.5]], "relaxed_in": "LAK", "starting_structure": "a measured one from the Crystallography Open Database"}, "values": {"lowest_optical_vibration_at_Γ_in_cm⁻¹": 162, "highest_vibration_at_Γ_without_the_longitudinal_shift_in_cm⁻¹": 162}, "notes_on_the_results": {"notes": ["Optical vibrations at Γ in cm⁻¹: 162 (×3). Its kinetic energy is 52% Cl and 48% K. In a polar crystal these are the transverse frequencies.", "Each element's frequency in cm⁻¹, if one of its atoms moved in every primitive cell, all in step, with the other atoms held, as a root mean square over sites and directions: K 112 and Cl 118. The root mean square of all the frequencies at Γ, with the three acoustic ones as zero, is 115 cm⁻¹."]}, "run_times": {"this_calculation": ["VASP, LAK forces in one displaced cell for Γ phonons, 2 runs (2 atoms, 6×6×6 k-mesh): 20 to 30 s each on 16 vCPUs (AMD EPYC)."]}}